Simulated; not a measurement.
{"formula": "Sc3AlO", "space_group": "Cmmm", "property": "relaxed structure and formation energy", "method": {"name": "r²SCAN", "program": "dft", "known_error": "On compounds other than oxides and halides in our tests, it missed measured formation enthalpies by 0.06 eV per atom and volumes by 1.6% on average. Its competing phases and elements may have used any of our builds. Put on one zero, their energies agreed within 0.13 meV per atom in nine of ten, but about one magnetic run in fifty ended in another state."}, "notes": ["A learned potential took the relaxation's first steps, and DFT finished it. No distortion of lower symmetry was looked for, except any that an order of spins or orbitals brings, so the crystal may be unstable against one.", "The hull is built from a list of measured and predicted phases of these elements, in the same method. Most of those were relaxed by a learned potential and then loosely by DFT, which in a few left the potential's cell as it was.", "In our tests the cohesive energies of 22 transition metals missed by 0.4 eV per atom on average, and a compound carries its elements' errors in proportion.", "The states at the Fermi level are averaged over about 0.1 eV.", "A label such as Sc1 counts that element's sites, in the structure's order.", "The formation energy is relative to hcp Sc (ferromagnetic in r²SCAN, unlike the real metal; the moments lower that metal by about 40 meV per Sc atom), fcc Al and O₂ molecules."], "caution": "Some of these results are doubtful; see the notes after them.", "structure": {"cell": {"a": 6.167, "b": 12.864, "c": 4.278}, "sites": [["Sc", "4e", 0.25, 0.25, 0], ["Sc", "4g", 0.2481, 0, 0], ["Sc", "4j", 0, 0.1306, 0.5], ["Al", "4j", 0, 0.3725, 0.5], ["O", "4i", 0, 0.1276, 0]], "relaxed_in": "r²SCAN", "before_relaxation": {"source": "a calculated one from the Alexandria database", "space_group": "Cmmm", "cell": {"a": 6.191, "b": 12.916, "c": 4.302}, "sites": [["Sc", "4e", 0.25, 0.25, 0], ["Sc", "4g", 0.2484, 0, 0], ["Sc", "4j", 0, 0.1304, 0.5], ["Al", "4j", 0, 0.3722, 0.5], ["O", "4i", 0, 0.127, 0]]}}, "values": {"formation_energy_eV_per_atom": -1.52, "energy_above_hull_meV_per_atom": 45, "cohesive_energy_eV_per_atom": 5.22, "band_gap_eV": 0.0, "states_at_fermi_level_per_eV_per_atom": 0.49, "unenhanced_sommerfeld_coefficient_mJ_per_K2_per_mol_of_atoms": 1.16, "density_g_per_cm3": 3.48, "volume_Å3_per_atom": 16.97, "magnetic_order": "none", "dimensions_of_bonding": 3, "is_polar": false, "nearest_neighbours_Å": {"Sc–O": 2.14, "Sc–Al": 3.07}, "neighbours": {"Sc1": "2 O at 2.20 Å (180° apart), 8 Sc (4 at 3.05, 2 at 3.08 and 2 at 3.22 Å) and 4 Al at 3.07 Å", "Sc2": "2 O at 2.24 Å (94° apart), 8 Sc at 3.06 to 3.22 Å and 4 Al at 3.11 Å", "Sc3": "2 O at 2.14 Å (178° apart), 9 Sc (4 at 3.05, 4 at 3.12 and 1 at 3.36 Å) and 3 Al (2 at 3.08 and 1 at 3.11 Å)", "Al": "11 Sc (4 at 3.07, 2 at 3.08 and 5 at 3.11 Å) and 1 Al at 3.28 Å", "O": "6 Sc (2 at 2.14, 2 at 2.20 and 2 at 2.24 Å) [OSc₆ octahedron, angles 86 to 93°]"}, "lowest_mixture_of_other_formulas": [{"formula": "Sc9Al3O2", "space_group": "P-3m1", "share_of_atoms": 0.8, "formation_energy_eV_per_atom": -1.184, "structure_is_from": "Alexandria"}, {"formula": "Sc2O3", "space_group": "Ia-3", "share_of_atoms": 0.143, "formation_energy_eV_per_atom": -3.857, "structure_is_from": "the Materials Project"}, {"formula": "ScAl", "space_group": "Pbam", "share_of_atoms": 0.057, "formation_energy_eV_per_atom": -0.479, "structure_is_from": "OQMD"}], "energy_above_that_mixture_meV_per_atom": 6}, "notes_on_the_results": {"notes": ["The crystal lies 45 meV per atom above another structure of this formula, one from OQMD in space group Pm-3m. That structure has a formation energy of −1.565 eV per atom and 16.7 Å³ per atom, and is listed with 5 atoms in its primitive cell. On its own mesh of k-points, that structure's gap is zero in r²SCAN.", "Weak moments appear on a coarse mesh of k-points, but the finest leaves only a net 0.06 μB in its cell of 10 atoms, which counts as a trace."]}, "run_times": {"relaxation_and_ground_state": ["The learned potential PET-MAD, first guess at the structure, which DFT may not use (10 atoms): 16 s on 4 vCPUs (AMD EPYC).", "r²SCAN single point, 7 runs (10 atoms): from 9 s (192 k-points, light settings) to 27 s (192 k-points, spin-polarised, light settings) on 4 vCPUs (AMD EPYC), summing to 2.1 min.", "r²SCAN single point, 6 runs (spin-polarised): from 13 s (20 atoms, 96 k-points, light settings) to 23 s (10 atoms, 540 k-points) on 16 vCPUs (AMD EPYC), summing to 1.8 min.", "r²SCAN relaxation (10 atoms, 240 k-points, spin-polarised, 5 steps): 15 s on 16 vCPUs (AMD EPYC).", "r²SCAN single point with band energies (10 atoms, 280 k-points, bands at 238 k-points): 7 s on 16 vCPUs (AMD EPYC).", "Together these used 45 vCPU-minutes."]}}